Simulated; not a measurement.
{"material": "Fd-3m HfMo₂(111) on C2/m TaTe₂(20-1)", "family": "joints between two conductors", "design": {"substrate": "TaTe2", "film": "HfMo2", "fit": 1}, "method": "One abrupt interface between two stoichiometric slabs in vacuum, at 0 K, with the film strained to the substrate. Indices are on the axes of each space group's standard setting. Each crystal was relaxed beforehand in r²SCAN+rVV10 in VASP. The learned potential PET-MAD ranked its faces and endings, and with D3 chose the arrangement, and but for magnetic metals and some other magnets set the film's thinning and inner displacements and each slab's far face, which DFT holds as they are. r²SCAN+rVV10 in our DFT code (PAW, 480 eV, dipole correction) relaxed up to 6 Å on each side of the interface, and the same atoms of each slab alone, for up to three pairs of endings. The values are those of the pair with the highest work of separation less the cost of its two cuts, which is the potential's less what the bare slabs gain in DFT.", "check_against_measurements": {"summary": "The works were compared with published values for 30 pairs. The 6 pairs of solid elements, whose values rest on estimated surface energies, were 0.27 J/m² off (root mean square), but the 24 of a metal on a carbide, nitride or boride, mostly measured as liquid drops and then raised by 28% (the median by which the solid metals' calculated surface energies exceed their liquids' measured surface tensions), were 1.3 J/m² too high on average, and their differences hardly beat predicting none (1.15 against 1.26 J/m²). The work functions of 41 faces, nearly all of elements, were 0.31 eV off, and 0.11 eV too low on average. Works between other compounds, and the distance, are unchecked. About a fifth of the library was added after this comparison: most of its magnets, ordered alloys and semimetals, every crystal of over 24 atoms, and those with Pr, Nd or a noble gas.", "properties": {"work of separation": {"bar": "missed, with an error in a change of 1.18 J/m², against a bar of 0.45 and 1.44 for predicting no change", "least_change_taken_as_resolved": "1.45 J/m²"}, "contact potential": {"bar": "missed, with an error in a change of 0.41 eV, against a bar of 0.30 and 0.82 for predicting no change", "least_change_taken_as_resolved": "0.45 eV"}}}, "warnings": ["Nothing tests how far the two crystals would react in time, or whether this interface could be grown. Other faces, endings or oxygen contents can give very different values."], "substrate": {"formula": "TaTe2", "space_group": "C2/m", "lattice_lengths_A": [14.91, 3.671, 9.456], "face": "(20-1)", "cells_in_the_ending": 1, "outer_planes_before_relaxing": "Te₂, Te at 0.6 Å, Ta₃ at 2.0 Å", "on_the_relaxed_bare_face": "each element's outermost atom lies at a depth of 0.0 Å for Te and 1.9 Å for Ta", "bare_work_function_eV": 4.97}, "film": {"formula": "HfMo2", "space_group": "Fd-3m", "lattice_lengths_A": [7.535, 7.535, 7.535], "face": "(111)", "cells_in_the_ending": 1, "outer_planes_before_relaxing": "Mo₃, Hf at 1.6 Å, Mo at 2.2 Å, Hf at 2.7 Å", "on_the_relaxed_bare_face": "each element's outermost atom lies at a depth of 0.0 Å for Mo and 1.5 Å for Hf", "note": "The lattice lengths are the unstrained crystal's, and the bare levels the strained film's.", "bare_work_function_eV": 4.63}, "fit": "4 cells of HfMo₂(111) on 3 of TaTe₂(20-1), with [1-10] along [010], in 106.6 Å² and 126 atoms; the film is strained by +4.9% and +3.3% in the plane and −3.5% along its normal", "values": {"work_of_separation_J_per_m2": 1.96, "shortest_distance_across_A": 2.7, "contact_potential_eV": -0.34}, "standard_errors": {"work_of_separation_J_per_m2": 0.01, "contact_potential_eV": 0.51, "shortest_distance_across_A": 0.02}, "definitions": {"work_of_separation_J_per_m2": "The energy to part the interface into two relaxed slabs, with the film still strained.", "shortest_distance_across_A": "The shortest distance between an atom of the substrate and one of the film.", "contact_potential_eV": "The film's work function less the substrate's, on the bare faces that join.", "standard_errors": "Rough allowances for tied endings, a field in a slab, charge in r²SCAN's bands or a semimetal's gap on the k-mesh. They aren't statistical, and leave out the method's own error."}, "search": ["the learned potential PET-MAD, with D3's dispersion, relaxed 48 placings of 3 pairs of endings, and has a work of separation of 2.10 J/m² for this one", "TaTe₂ ends, before relaxing and in one cell of its face, in Te₂, Te at 0.6 Å, Ta₃ at 2.0 Å", "HfMo₂ ends, before relaxing and in one cell of its face, in Mo₃, Hf at 1.6 Å, Mo at 2.2 Å, Hf at 2.7 Å"], "other_endings": ["in the same DFT with HfMo₂ ending in Hf, Mo at 0.5 Å, Hf at 1.1 Å, Mo₃ at 2.7 Å, which ranks 0.09 J/m² behind: contact potential −1.35 eV and work of separation 1.93 J/m², with a bare work function of 3.62 eV for HfMo₂ and Mo–Te nearest across (its joined cell's furthest atom, of Te, moved 0.98 Å)", "in the same DFT with HfMo₂ ending in Hf, Mo₃ at 1.6 Å, which ranks 0.19 J/m² behind: contact potential −1.80 eV and work of separation 1.94 J/m², with a bare work function of 3.17 eV for HfMo₂ and Hf–Te nearest across (its joined cell's furthest atom, of Te, moved 0.91 Å; less sure, for a slab that may have changed form)", "another pair of endings ties with the first, in this ranking or in the potential's alone, so its values could have come first"], "bonding": "shortest distance across 2.70 Å (Mo–Te, the film's atom first); contacts within 1.17 times their covalent radii and 0.7 Å of both atoms' shortest: Mo–Te 19.7 per nm² at 2.70–3.34 Å, Hf–Te 0.9 per nm² at 3.49 Å", "structure": {"cell_A": [[-11.013, 0.0, 0.0], [-5.506, -9.676, 0.0], [0.0, 0.0, 38.4]], "symbols": "Te Te Te Ta Ta Ta Te Te Te Te Te Te Ta Ta Ta Te Te Te Te Te Te Ta Ta Ta Te Te Te Te Te Te Ta Ta Ta Te Te Te Te Te Te Ta Ta Ta Te Te Te Te Te Te Ta Ta Ta Te Te Te Hf Mo Hf Mo Mo Mo Hf Mo Hf Mo Mo Mo Hf Mo Hf Mo Mo Mo Hf Mo Hf Mo Mo Mo Hf Mo Hf Mo Mo Mo Hf Mo Hf Mo Mo Mo Hf Mo Hf Mo Mo Mo Hf Mo Hf Mo Mo Mo Hf Mo Hf Mo Mo Mo Hf Mo Hf Mo Mo Mo Hf Mo Hf Mo Mo Mo Hf Mo Hf Mo Mo Mo", "substrate_atoms": 54, "positions_from_the_learned_potential_A": [[-9.18, -1.12, 7.4], [-11.02, -4.2, 7.44], [-9.19, -7.53, 7.9], [-11.02, -0.44, 9.31], [-9.19, -3.22, 9.36], [-11.02, -5.98, 9.43], [-11.02, -8.56, 10.8], [-11.02, -2.24, 11.28], [-9.18, -5.3, 11.34], [-9.15, -7.59, 14.42], [-9.13, -1.0, 14.26], [-11.07, -4.25, 14.91], [-11.16, -6.91, 16.18], [-7.26, -0.02, 16.18], [-8.89, -2.83, 16.19], [-9.1, -5.41, 17.63], [-11.0, -8.59, 18.26], [-10.98, -2.13, 17.87], [-5.51, -1.12, 7.4], [-7.35, -4.2, 7.44], [-5.52, -7.53, 7.9], [-7.35, -0.44, 9.31], [-5.52, -3.22, 9.36], [-7.35, -5.98, 9.43], [-7.35, -8.56, 10.8], [-7.35, -2.24, 11.28], [-5.51, -5.3, 11.34], [-5.42, -7.62, 14.05], [-5.54, -1.03, 14.2], [-7.2, -4.38, 14.69], [-7.02, -6.9, 16.11], [-3.93, -0.15, 16.24], [-5.45, -2.74, 16.3], [-5.47, -5.3, 17.81], [-7.38, -8.73, 18.04], [-7.35, -2.12, 18.26], [-1.84, -1.12, 7.4], [-3.68, -4.2, 7.44], [-12.86, -7.53, 7.9], [-3.68, -0.44, 9.31], [-1.84, -3.22, 9.36], [-3.68, -5.98, 9.43], [-14.69, -8.56, 10.8], [-3.68, -2.24, 11.28], [-12.86, -5.3, 11.34], [-12.86, -7.63, 14.21], [-1.83, -0.92, 14.46], [-3.77, -4.39, 14.68], [-14.76, -6.92, 16.13], [-16.3, -9.41, 16.18], [-2.23, -2.84, 16.27], [-12.89, -5.35, 17.72], [-14.57, -8.67, 18.22], [-3.7, -2.09, 18.43], [-11.23, -7.5, 31.0], [-5.72, -1.02, 30.59], [-13.98, -9.12, 30.12], [-9.85, -6.7, 28.65], [-11.23, -9.11, 28.65], [-12.6, -6.7, 28.65], [-13.98, -9.12, 27.07], [-11.23, -7.51, 26.57], [-5.72, -1.06, 26.07], [-12.62, -8.35, 24.47], [-8.47, -1.06, 24.46], [-9.85, -8.34, 24.47], [-5.75, -1.07, 22.9], [-14.01, -9.14, 22.32], [-11.22, -7.49, 21.87], [-10.07, -0.37, 20.42], [-14.01, -7.3, 20.51], [-7.08, -0.21, 20.25], [-5.73, -7.5, 31.0], [-11.23, -1.02, 30.59], [-8.47, -9.12, 30.12], [-4.35, -6.7, 28.65], [-5.72, -9.11, 28.65], [-7.09, -6.7, 28.65], [-8.47, -9.12, 27.07], [-5.72, -7.51, 26.57], [-11.23, -1.06, 26.07], [-7.11, -8.33, 24.47], [-2.99, -1.06, 24.49], [-15.36, -8.34, 24.49], [-11.23, -1.09, 22.97], [-8.47, -9.13, 22.35], [-5.73, -7.52, 21.82], [-4.43, -0.27, 20.45], [-8.46, -7.39, 20.33], [-1.47, -0.33, 20.45], [-8.48, -2.66, 31.0], [-8.48, -5.86, 30.59], [-11.23, -4.28, 30.12], [-7.1, -1.86, 28.65], [-8.48, -4.28, 28.65], [-9.85, -1.86, 28.65], [-11.23, -4.28, 27.07], [-8.48, -2.67, 26.57], [-8.48, -5.9, 26.07], [-9.82, -3.48, 24.49], [-11.22, -5.93, 24.49], [-7.09, -3.49, 24.46], [-8.46, -5.91, 22.91], [-11.2, -4.34, 22.5], [-8.47, -2.72, 21.81], [-12.58, -5.08, 20.42], [-11.26, -2.89, 20.48], [-9.76, -5.18, 20.33], [-2.97, -2.66, 31.0], [-13.98, -5.86, 30.59], [-5.72, -4.28, 30.12], [-1.59, -1.86, 28.65], [-2.97, -4.28, 28.65], [-4.34, -1.86, 28.65], [-5.72, -4.28, 27.07], [-2.97, -2.67, 26.57], [-13.98, -5.9, 26.07], [-4.36, -3.48, 24.48], [-5.73, -5.9, 24.47], [-12.62, -3.48, 24.52], [-13.99, -5.89, 22.99], [-5.73, -4.32, 22.34], [-2.96, -2.71, 21.89], [-7.16, -5.19, 20.25], [-5.67, -2.76, 20.39], [-4.25, -5.14, 20.35]], "relaxed_positions_A": [[-9.18, -1.12, 7.4], [-11.02, -4.2, 7.44], [-9.19, -7.53, 7.9], [-11.02, -0.44, 9.31], [-9.19, -3.22, 9.36], [-11.02, -5.98, 9.43], [-11.02, -8.56, 10.8], [-11.02, -2.24, 11.28], [-9.18, -5.3, 11.34], [-9.19, -7.73, 14.39], [-9.13, -1.17, 14.16], [-11.09, -4.41, 14.91], [-11.16, -7.08, 16.19], [-7.41, -0.08, 16.16], [-8.98, -2.95, 16.14], [-9.12, -5.53, 17.74], [-11.03, -8.74, 18.3], [-10.95, -2.31, 17.93], [-5.51, -1.12, 7.4], [-7.35, -4.2, 7.44], [-5.52, -7.53, 7.9], [-7.35, -0.44, 9.31], [-5.52, -3.22, 9.36], [-7.35, -5.98, 9.43], [-7.35, -8.56, 10.8], [-7.35, -2.24, 11.28], [-5.51, -5.3, 11.34], [-5.43, -7.77, 14.12], [-5.57, -1.17, 14.21], [-7.25, -4.52, 14.74], [-7.12, -7.05, 16.11], [-3.98, -0.3, 16.23], [-5.41, -2.87, 16.28], [-5.45, -5.48, 17.74], [-7.34, -8.92, 17.96], [-7.38, -2.24, 18.16], [-1.84, -1.12, 7.4], [-3.68, -4.2, 7.44], [-12.86, -7.53, 7.9], [-3.68, -0.44, 9.31], [-1.84, -3.22, 9.36], [-3.68, -5.98, 9.43], [-14.69, -8.56, 10.8], [-3.68, -2.24, 11.28], [-12.86, -5.3, 11.34], [-12.84, -7.74, 14.16], [-1.83, -1.1, 14.5], [-3.72, -4.52, 14.71], [-14.66, -7.11, 16.12], [-16.18, -9.69, 16.16], [-2.23, -2.95, 16.35], [-12.88, -5.51, 17.72], [-14.64, -8.79, 18.27], [-3.72, -2.27, 18.55], [-11.53, -7.62, 31.05], [-6.02, -1.14, 30.64], [-14.28, -9.24, 30.17], [-10.15, -6.82, 28.7], [-11.53, -9.23, 28.69], [-12.9, -6.82, 28.7], [-14.28, -9.24, 27.11], [-11.53, -7.63, 26.62], [-6.02, -1.18, 26.11], [-12.92, -8.45, 24.51], [-8.78, -1.18, 24.49], [-10.17, -8.43, 24.53], [-6.06, -1.18, 22.93], [-14.29, -9.27, 22.34], [-11.5, -7.64, 21.88], [-10.33, -0.52, 20.44], [-14.13, -7.45, 20.59], [-7.36, -0.35, 20.23], [-6.03, -7.62, 31.05], [-11.53, -1.14, 30.64], [-8.78, -9.24, 30.17], [-4.65, -6.82, 28.7], [-6.02, -9.23, 28.69], [-7.39, -6.82, 28.7], [-8.78, -9.24, 27.11], [-6.02, -7.63, 26.62], [-11.53, -1.18, 26.11], [-7.38, -8.43, 24.52], [-3.28, -1.18, 24.54], [-15.65, -8.44, 24.52], [-11.52, -1.18, 22.98], [-8.76, -9.21, 22.47], [-6.01, -7.63, 21.83], [-4.6, -0.4, 20.49], [-8.76, -7.6, 20.34], [-1.96, -0.38, 20.4], [-8.78, -2.78, 31.05], [-8.78, -5.98, 30.64], [-11.53, -4.4, 30.17], [-7.4, -1.98, 28.7], [-8.78, -4.4, 28.69], [-10.15, -1.98, 28.7], [-11.53, -4.4, 27.11], [-8.78, -2.79, 26.62], [-8.78, -6.02, 26.11], [-10.12, -3.6, 24.53], [-11.52, -6.02, 24.52], [-7.41, -3.6, 24.51], [-8.74, -6.03, 22.92], [-11.5, -4.45, 22.45], [-8.79, -2.82, 21.82], [-13.09, -5.26, 20.4], [-11.55, -2.82, 20.57], [-10.01, -5.34, 20.45], [-3.27, -2.78, 31.05], [-14.28, -5.98, 30.64], [-6.02, -4.4, 30.17], [-1.89, -1.98, 28.7], [-3.27, -4.4, 28.69], [-4.64, -1.98, 28.7], [-6.02, -4.4, 27.11], [-3.27, -2.79, 26.62], [-14.28, -6.02, 26.11], [-4.66, -3.6, 24.53], [-6.03, -6.02, 24.52], [-12.89, -3.62, 24.54], [-14.31, -6.01, 23.03], [-6.06, -4.42, 22.41], [-3.27, -2.79, 21.98], [-7.38, -5.28, 20.26], [-5.91, -2.76, 20.42], [-4.67, -5.09, 20.38]], "largest_force_eV_per_A": 0.076}, "run_times": ["structure search with the learned potential PET-MAD and D3 (126 atoms): 326 s on 16 vCPUs (AMD EPYC).", "r²SCAN+rVV10 relaxation of a slab in our DFT code, 7 runs (54 to 126 atoms): 76 to 1,517 s each on 16 vCPUs (AMD EPYC, Intel Xeon).", "r²SCAN+rVV10 single point of a slab in our DFT code, 3 runs (126 atoms): 176 to 215 s each on 60 vCPUs (AMD EPYC, Intel Xeon).", "r²SCAN+rVV10 single point of a slab in our DFT code, 4 runs (54 to 72 atoms): 55 to 141 s each on 16 vCPUs (AMD EPYC)."]}